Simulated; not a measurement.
{"material": "amorphous SiO₂/largely crystalline HfO₂ with an oxide layer of 75% Nd and 25% Dy", "family": "dipole layers between amorphous silica and largely crystalline hafnia", "design": {"dopant": "Dy", "codopant": "Nd", "share": 75}, "added_cations_1e14_per_cm2": {"Dy": 1.81, "Nd": 5.44}, "method": "Learned potentials made this structure. NEP89 quenched the two films, and PET-MAD relaxed them, and then, with every mass set to 25 u, melted the middle of the stack at 5000 K, held it at 3200 K for 4.5 ps, cooled it to 1400 K in 9 ps and then to 100 K, and relaxed it. r²SCAN in our DFT code at 500 eV (PAW, Γ point, dipole correction) then relaxed it for up to 12 steps, towards 0.12 eV/Å. Atoms tagged 0 stayed where the potentials put them, and those tagged 2 moved as one body. The undoped stacks' and crystalline oxides' values were calculated beforehand in our DFT code, with the same PAW files. A threshold shift is the vacuum step of a blank, which is the same stack with a layer of HfO₂, less this stack's. The learned potential is poor for open 4f shells, so it melted Y in place of Dy, and only the DFT relaxation tells the two apart. There Dy is trivalent, with its 4f electrons held in the core, so their levels are left out of the gap. The learned potential is poor for open 4f shells, so it melted La in place of Nd, and only the DFT relaxation tells the two apart. There Nd is trivalent, with its 4f electrons held in the core, so their levels are left out of the gap.", "check_against_measurements": "This method missed its check: for six elements, differences between mean shifts were 0.32 V off, where 0.25 was allowed and predicting no change gives 0.44. That supports a large change's direction, and not its size. The other quantities are unchecked. Measured with Dy alone, in other stacks: about −0.25 V from a 1 nm cap, of which an unknown share reached the interface (Van Elshocht et al., Journal of Vacuum Science and Technology B 27, 209, 2009). No measured shift was compared for Nd.", "limits": "There is no silicon channel, gate metal or fixed charge, and the layer was put at the interface by hand. The potentials have no explicit long-range electrostatics. PET-MAD's energies favour large dipoles more than r²SCAN's do, so it probably exaggerates differences between layers. The slab's free faces can set its gap. The melt's height is fixed by an assumed volume for each oxide, which the added thickness mostly repeats.", "note": "This is one small glass. Its step scatters from glass to glass by 0.6 to 1.2 V, depending on the layer, so only the mean of many is a prediction. A state's shares are as our DFT code divides it among the atoms, and another division would give other shares.", "caution": "Some of these results are doubtful; see the notes after them.", "zero_of_the_shifts": "The blank only adds HfO₂ to HfO₂, which should shift nothing, yet its vacuum step lies 0.26 ± 0.05 V from that of the stack with no layer, for an unknown cause. So the zero of these shifts is unsure by about that much, and those from the blank were mostly more negative than the measured ones.", "threshold_shift_of_all_cells_V": {"mean": -0.584, "standard_error": 0.072, "cells": 128, "mean_from_the_stack_with_no_layer": -0.319}, "r2SCAN": {"vacuum_step_hafnia_less_silica_eV": -1.252, "slab_gap_eV": 4.296, "highest_filled_state_shares": {"Si": 0.01, "O": 0.94, "Hf": 0.03, "Nd": 0.01, "Dy": 0.01}, "lowest_empty_state_shares": {"Si": 0.0, "O": 0.44, "Hf": 0.43, "Nd": 0.13, "Dy": 0.0}, "threshold_shift_V": -0.526, "largest_force_left_eV_per_angstrom": 0.479, "dopants": {"Dy": {"effective_coordination_number": 5.18, "oxygen_bond_angstrom": 2.224, "share_of_its_oxygens_on_Si": 0.36, "share_of_its_oxygens_on_Hf": 0.55}, "Nd": {"effective_coordination_number": 5.33, "oxygen_bond_angstrom": 2.364, "share_of_its_oxygens_on_Si": 0.42, "share_of_its_oxygens_on_Hf": 0.5}}, "Si_O_Si_bridges": 43, "oxygens_on_one_Si": 10, "O_O_bonds": 0}, "structure_from_the_learned_potentials": {"cell_angstrom": [10.5, 10.5, 29.0], "elements": "Si O O Si O O O O O O O O O O Si O O O O Si O Si O Si O O O Si O O Si O Si Si O O O O O Si O O Si Si Si Si Si O O O O O O Si Si O O O Si Si Si Si O O O O O O Si Si O O O O O Hf O O Hf Hf O O O Hf Hf O Hf O Hf O O Hf O O O O O O O O O O Hf Hf O Hf O Hf Hf Hf O O Hf O O O O O O O O Hf O O O O O O Hf O O Hf O Hf Hf O Hf O Hf Hf Hf O O O Nd O Dy O O O O O Nd O O Nd O O Nd Nd Dy O Nd O", "tags": "01100000110010110111111101010010011001101110101111100110110000110000011012222112121222122211122222122121112111112111221112112121122211112221212211111111111111111111", "positions_angstrom": [[5.218, 5.362, 7.835], [1.388, 7.397, 13.38], [6.95, 2.958, 9.748], [4.324, 3.213, 5.946], [1.137, 1.319, 5.762], [6.629, 0.207, 5.964], [0.399, 10.289, 7.916], [4.559, 6.758, 7.276], [1.353, 2.886, 10.54], [3.584, 2.846, 15.182], [2.836, 3.386, 5.304], [2.194, 7.564, 6.492], [1.045, 8.715, 9.815], [7.838, 1.337, 8.081], [0.842, 3.236, 9.002], [9.684, 6.864, 9.634], [4.456, 1.588, 6.075], [9.042, 9.178, 9.724], [6.541, 4.755, 11.785], [0.946, 3.565, 12.008], [5.627, 5.305, 9.41], [4.521, 9.705, 9.235], [4.026, 0.031, 10.551], [9.21, 1.382, 12.311], [0.028, 6.51, 5.343], [10.199, 0.136, 12.444], [10.154, 7.907, 7.497], [0.126, 6.471, 12.955], [5.563, 3.87, 5.07], [4.366, 4.037, 7.368], [3.125, 4.044, 14.171], [4.326, 9.26, 6.123], [7.028, 4.199, 5.772], [9.64, 5.426, 8.971], [9.807, 7.615, 12.044], [3.38, 8.829, 8.488], [7.637, 2.713, 5.98], [5.522, 8.54, 9.778], [5.137, 1.397, 12.762], [1.472, 2.885, 6.04], [2.316, 5.142, 14.959], [7.451, 7.524, 11.123], [5.953, 8.081, 11.253], [0.607, 7.782, 6.174], [5.649, 5.608, 12.871], [0.201, 0.11, 6.294], [8.955, 7.839, 10.667], [8.341, 4.927, 9.799], [3.452, 9.835, 13.008], [0.521, 5.155, 12.051], [5.846, 9.421, 12.187], [1.792, 2.91, 7.632], [9.182, 0.542, 5.983], [6.832, 4.501, 10.206], [8.327, 2.112, 9.392], [9.522, 5.233, 7.393], [8.643, 1.386, 10.785], [2.19, 3.328, 13.009], [10.381, 8.952, 8.729], [7.81, 1.194, 6.48], [5.103, 0.162, 6.516], [3.623, 8.076, 7.062], [0.632, 4.834, 9.198], [9.798, 2.689, 8.866], [5.194, 0.178, 8.124], [0.514, 9.245, 5.459], [6.644, 5.122, 7.067], [0.252, 3.848, 5.567], [9.777, 5.136, 5.806], [4.592, 0.073, 12.12], [4.472, 4.632, 13.408], [8.309, 4.967, 5.084], [0.102, 1.827, 19.518], [5.495, 8.469, 22.105], [5.496, 5.75, 21.921], [1.998, 7.004, 23.503], [1.997, 5.751, 21.921], [3.804, 1.898, 20.097], [8.986, 5.855, 19.808], [5.493, 1.749, 23.494], [7.302, 9.883, 20.301], [3.743, 0.456, 23.859], [3.703, 9.929, 20.15], [7.244, 9.587, 22.391], [0.245, 4.342, 22.409], [1.992, 3.224, 22.112], [8.929, 9.976, 16.114], [7.242, 2.896, 23.929], [8.992, 1.749, 23.497], [8.995, 3.227, 22.116], [3.363, 7.979, 15.78], [3.799, 3.342, 18.709], [7.857, 1.162, 16.238], [7.244, 8.151, 23.925], [1.988, 0.501, 21.908], [8.999, 5.755, 21.927], [8.992, 0.502, 21.908], [1.997, 8.471, 22.105], [8.839, 7.195, 18.19], [0.243, 2.896, 23.93], [5.493, 0.498, 21.907], [6.422, 6.267, 14.128], [3.745, 4.339, 22.401], [2.056, 0.653, 19.737], [0.274, 4.601, 20.24], [5.505, 6.017, 19.788], [3.746, 8.153, 23.924], [1.972, 6.027, 19.788], [7.078, 3.474, 18.194], [0.454, 3.442, 18.35], [8.959, 9.867, 18.197], [3.781, 4.592, 20.308], [5.496, 7.003, 23.504], [5.757, 9.884, 18.312], [3.734, 7.059, 19.82], [2.125, 4.596, 18.331], [7.242, 0.454, 23.864], [3.748, 5.708, 23.876], [7.488, 1.861, 19.472], [9.067, 4.376, 18.302], [4.448, 0.162, 15.65], [3.746, 9.587, 22.387], [5.4, 2.156, 18.087], [5.402, 4.646, 18.257], [7.246, 5.708, 23.881], [7.455, 3.867, 16.21], [8.996, 8.474, 22.113], [0.248, 9.834, 20.224], [9.026, 0.629, 19.862], [5.495, 3.223, 22.11], [0.253, 5.708, 23.884], [1.992, 1.749, 23.496], [7.214, 4.587, 20.126], [5.551, 0.758, 19.707], [7.242, 8.491, 18.702], [1.71, 7.181, 17.982], [0.247, 9.589, 22.389], [0.24, 0.454, 23.864], [8.998, 7.006, 23.509], [0.21, 8.474, 18.445], [7.245, 4.341, 22.406], [10.351, 8.423, 16.389], [3.743, 2.897, 23.925], [0.25, 8.152, 23.923], [2.107, 1.086, 15.947], [0.361, 3.037, 16.443], [1.5, 6.958, 15.61], [5.841, 7.224, 18.055], [7.444, 8.632, 15.8], [2.257, 2.045, 18.127], [1.733, 9.953, 18.095], [0.191, 7.112, 19.998], [1.386, 9.324, 11.9], [9.848, 6.07, 14.333], [5.074, 6.942, 12.033], [5.061, 8.678, 14.613], [10.138, 2.774, 12.608], [7.242, 7.146, 20.202], [8.05, 6.325, 15.822], [5.776, 1.87, 14.938], [9.185, 2.545, 15.179], [8.102, 1.554, 13.473], [3.798, 8.575, 18.01], [10.388, 0.6, 15.331]]}, "structure_after_r2SCAN": {"cell_angstrom": [10.5, 10.5, 29.0], "elements": "Si O O Si O O O O O O O O O O Si O O O O Si O Si O Si O O O Si O O Si O Si Si O O O O O Si O O Si Si Si Si Si O O O O O O Si Si O O O Si Si Si Si O O O O O O Si Si O O O O O Hf O O Hf Hf O O O Hf Hf O Hf O Hf O O Hf O O O O O O O O O O Hf Hf O Hf O Hf Hf Hf O O Hf O O O O O O O O Hf O O O O O O Hf O O Hf O Hf Hf O Hf O Hf Hf Hf O O O Nd O Dy O O O O O Nd O O Nd O O Nd Nd Dy O Nd O", "tags": "01100000110010110111111101010010011001101110101111100110110000110000011012222112121222122211122222122121112111112111221112112121122211112221212211111111111111111111", "positions_angstrom": [[5.218, 5.362, 7.835], [1.76, 7.18, 12.943], [6.916, 2.866, 9.751], [4.324, 3.213, 5.946], [1.137, 1.319, 5.762], [6.629, 0.207, 5.964], [0.399, 10.289, 7.916], [4.559, 6.758, 7.276], [1.578, 2.779, 10.386], [4.131, 2.841, 14.942], [2.836, 3.386, 5.304], [2.194, 7.564, 6.492], [1.047, 8.605, 9.775], [7.838, 1.337, 8.081], [0.864, 3.195, 8.976], [9.524, 6.83, 9.618], [4.456, 1.588, 6.075], [9.063, 9.189, 9.697], [6.725, 4.748, 11.718], [1.232, 3.378, 11.866], [5.662, 5.273, 9.399], [4.531, 9.698, 9.215], [3.977, -0.038, 10.534], [9.416, 1.128, 12.196], [0.028, 6.51, 5.343], [10.142, -0.272, 12.124], [10.154, 7.907, 7.497], [0.402, 6.288, 12.747], [5.563, 3.87, 5.07], [4.366, 4.037, 7.368], [3.423, 3.971, 14.017], [4.326, 9.26, 6.123], [7.028, 4.199, 5.772], [9.64, 5.399, 8.965], [9.997, 7.466, 11.989], [3.38, 8.829, 8.488], [7.637, 2.713, 5.98], [5.633, 8.604, 9.732], [5.363, 1.584, 12.384], [1.472, 2.885, 6.04], [2.519, 5.01, 14.785], [7.577, 7.819, 11.362], [6.015, 8.175, 11.222], [0.607, 7.782, 6.174], [5.846, 5.677, 12.732], [0.201, 0.11, 6.294], [9.063, 7.899, 10.718], [8.386, 4.751, 9.729], [3.277, 10.404, 12.984], [0.716, 4.925, 11.882], [5.7, 9.454, 12.217], [1.792, 2.91, 7.632], [9.182, 0.542, 5.983], [6.865, 4.423, 10.141], [8.334, 2.072, 9.409], [9.522, 5.233, 7.393], [8.615, 1.364, 10.826], [2.506, 3.212, 12.852], [10.381, 8.952, 8.729], [7.81, 1.194, 6.48], [5.103, 0.162, 6.516], [3.623, 8.076, 7.062], [0.619, 4.786, 9.199], [9.844, 2.587, 8.922], [5.194, 0.178, 8.124], [0.514, 9.245, 5.459], [6.644, 5.122, 7.067], [0.252, 3.848, 5.567], [9.777, 5.136, 5.806], [4.576, 0.255, 12.077], [4.679, 4.721, 13.269], [8.309, 4.967, 5.084], [1.039, 1.627, 18.89], [6.465, 8.231, 21.37], [6.466, 5.512, 21.186], [2.968, 6.766, 22.768], [2.967, 5.513, 21.186], [4.78, 1.677, 19.372], [9.94, 5.623, 19.051], [6.463, 1.511, 22.759], [8.234, 9.618, 19.567], [4.713, 0.218, 23.124], [4.665, 9.702, 19.464], [8.214, 9.348, 21.656], [1.215, 4.104, 21.674], [2.962, 2.986, 21.377], [9.883, 10.001, 15.602], [8.212, 2.658, 23.193], [9.962, 1.511, 22.762], [9.965, 2.989, 21.381], [4.385, 7.951, 15.226], [4.765, 3.112, 17.95], [9.253, 1.358, 16.46], [8.214, 7.912, 23.19], [2.958, 0.262, 21.173], [9.969, 5.517, 21.192], [9.962, 0.264, 21.173], [2.967, 8.233, 21.37], [9.828, 6.966, 17.436], [1.213, 2.657, 23.195], [6.463, 0.26, 21.172], [6.753, 6.309, 13.908], [4.715, 4.101, 21.666], [2.998, 0.474, 19.047], [1.218, 4.383, 19.495], [6.5, 5.726, 19.044], [4.716, 7.914, 23.188], [2.923, 5.802, 19.078], [8.107, 3.036, 17.529], [1.452, 3.209, 17.668], [9.923, 9.61, 17.641], [4.788, 4.332, 19.567], [6.466, 6.764, 22.769], [6.66, 9.633, 17.564], [4.723, 6.78, 19.139], [3.097, 4.399, 17.64], [8.212, 0.216, 23.129], [4.718, 5.469, 23.141], [8.29, 1.634, 19.049], [9.991, 4.128, 17.48], [5.339, 0.229, 15.041], [4.716, 9.349, 21.652], [6.359, 1.878, 17.347], [6.443, 4.373, 17.516], [8.216, 5.47, 23.146], [8.112, 3.6, 15.477], [9.966, 8.235, 21.378], [1.214, 9.634, 19.526], [9.916, 0.487, 19.148], [6.465, 2.985, 21.374], [1.223, 5.47, 23.149], [2.962, 1.511, 22.76], [8.217, 4.325, 19.412], [6.465, 0.502, 19.01], [8.203, 8.303, 17.935], [2.664, 7.037, 17.358], [1.217, 9.351, 21.654], [1.21, 0.216, 23.129], [9.968, 6.768, 22.774], [1.145, 8.321, 17.853], [8.215, 4.103, 21.671], [11.397, 8.611, 15.778], [4.713, 2.658, 23.19], [1.22, 7.914, 23.188], [2.888, 0.817, 15.297], [1.365, 2.712, 15.807], [2.457, 7.107, 15.056], [6.798, 6.977, 17.267], [8.408, 8.618, 15.445], [3.16, 1.857, 17.516], [2.743, 9.765, 17.436], [1.124, 6.888, 19.328], [1.573, 9.243, 11.808], [10.186, 5.823, 14.105], [5.194, 6.933, 11.87], [6.263, 8.803, 14.468], [10.477, 2.455, 12.45], [8.208, 6.884, 19.41], [8.419, 5.947, 15.508], [6.316, 2.11, 14.39], [10.05, 2.607, 14.776], [8.52, 1.244, 13.551], [4.705, 8.34, 17.504], [11.141, 0.552, 14.558]]}, "notes_on_the_results": {"known_limit": "Where our DFT code holds a lanthanide's 4f shell in the core, it uses pslibrary's PAW files with an added f projector. That projector was set by agreement with VASP, so a repeat in VASP isn't wholly independent. "}, "run_times": ["melt and quench of 2 cells with the learned potential PET-MAD, 64 runs (164 atoms): 2,217 to 6,336 s each on 4 vCPUs (AMD EPYC, Intel Xeon).", "r²SCAN relaxation in our DFT code, 128 runs (164 atoms): 153 to 1,060 s each on 16 vCPUs (AMD EPYC, Intel Xeon).", "HSE06 single point in our DFT code, 4 runs (164 atoms): 430 to 1,171 s each on 16 vCPUs (AMD EPYC, Intel Xeon)."]}